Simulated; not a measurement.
{"fragment": "I", "formula": "I", "covered_by": "Me-amd*, 5 in the cell, or 3.2 a nm²", "abbreviations": {"Me-amd": "N,N'-dimethylacetamidinate, C4H9N2"}, "face": "CoSi(100)", "about": "Part of a network of reactions for the thermal atomic layer deposition of CoSi on itself. The slab was cut from the crystal at rev-vdW-DF2's lattice (a = 4.419 Å), and is 7.5 Å thick, with its lowest 50% of atoms held and Co and Si outermost. In rev-vdW-DF2 it had the lowest surface energy, by only 1 to 3%, of 29 endings of 6 low-index faces that aren't polar, each in its smallest cell, at chemical potentials midway between those of the film's equilibria with its two neighbouring solids. In rev-vdW-DF2's tests of this slab with Cl, CO and an adatom, a finer k-mesh than the energies' moved an energy of adsorption by up to 0.008 eV (0.5%), a wider cell (where the site was the same) by 0.005 eV (0.3%), and more held layers by 0.01 eV (0.7%), where the percentages are of those energies' mean size. The clean slab has no moment in rev-vdW-DF2, but r²SCAN+rVV10 has a magnetic state that is 20 meV an atom lower, which isn't used.", "method": "Plane-wave PAW DFT in our DFT code. rev-vdW-DF2 made the structures and vibrations, from starts that learned potentials proposed, and r²SCAN+rVV10, optB88-vdW and RPBE are single points on those structures. optB88-vdW is close kin to rev-vdW-DF2, so their agreement shows little. RPBE has no dispersion, so it binds large fragments too weakly, to the slab and to each other. A star marks what is adsorbed. Energies are electronic, with no zero-point energy unless they say so. PET-MAD ran with D3 dispersion. The slab is Co64Si64, with its lowest 64 atoms held, in a cell of 1.56 nm² by 25 Å, with a dipole correction. Its k-mesh is 2×2 shifted for structures and 2×2 shifted for energies, which are extrapolated from a Gaussian smearing of 0.2 eV. Each energy had a search for lower electronic states. rev-vdW-DF2's also tested for a magnet, and the other methods have spin only where it found one. In a bond or a structure the slab's atoms are marked (s) and the layer's (l), and z is from the slab's highest atom under the layer alone. Atoms count as bonded within 1.22 times the sum of their covalent radii plus 0.1 Å, and hollows of different stacking aren't told apart. Wavenumbers are with the slab held still, so by the reduced mass the stretch of a bond to one of its atoms is too low, by up to about half where that atom is much the lighter. The layer is held still too, so the stretch of a heavy atom's bond to one of its light atoms can be several times too low. The layer's copies are spectators, and whatever the equation names is added to them. Every structure has that same count, which stay whole on the slab but are arranged anew, and its energy is taken against the layer alone, as its own search arranged it, which needn't be the lowest way. What is added can squeeze the spectators into the rest of a small cell, which can cost more than on a wide face at this coverage. Only a metal atom that is added, bare or in a complex, may bond to spectators, and not if one of its ligands is their like. Any other bond to one counts as another species, and so as another step. Whether such a layer would form, or last at a process's temperature, isn't tested here.", "the_layer_alone_in_rev-vdW-DF2": {"copies_by_their_bonds": {"N to 1 Co; N to 1 Si": 5}}, "known_errors": ["Against 9 binding energies of H, O and small molecules on Ru, Rh and Ir, derived from measurements, the mean absolute error was 0.33 eV (29% of the mean size) in rev-vdW-DF2, 0.49 (43%) in r²SCAN+rVV10, 0.33 (29%) in optB88-vdW and 0.29 (25%) in RPBE. In rev-vdW-DF2, all of them were too strong. RPBE's error is mostly that of NH₃ and two alkanes, which it binds too weakly or not at all. In rev-vdW-DF2, 7 differences between them of over 0.2 eV (0.61 on average) were 25% off, and 100% had the right sign. So rev-vdW-DF2 missed our pass mark (0.2 eV and 25%, with differences under 50% off and 85% right in sign). Trends between faces are barely tested. No measured case had a halogen, a precursor or a large ligand, or was on Mo or a compound.", "That check is of clean faces. Among spectators only two values were checked, water's binding among O on Ru and CO's barrier to burning among O on Rh (with 0.44 of a layer, against the measured 0.5), and the mean absolute error was 0.18 eV (20% of the mean size) in rev-vdW-DF2, 0.33 (37%) in r²SCAN+rVV10, 0.18 (21%) in optB88-vdW and 0.27 (30%) in RPBE. These are too few for a pass.", "A lower arrangement may exist. A fragment that is no step's reactant has seldom had such a start.", "Of 161 random states and tops on covered faces, a search twice as long from another seed found one lower by over 0.1 eV for 29 (18%), by 1.12 eV at most, and only a higher one for 25. It found one for 1 of the 2 that had none.", "In 14 random cases with no spin in the narrower cells, VASP's r²SCAN+rVV10 gave the saddles' heights over their two ends within 0.008 eV of this program's on average (1.0% of their mean size), and 0.04 eV at worst."], "search": "The learned potential PET-MAD relaxed 72 starts, and then 32 changes to the lowest. Another learned potential relaxed the lowest again. DFT relaxed 4 of the proposed structures.", "reaction": "I(g) → I*", "its_energy_eV": {"covered": {"rev-vdW-DF2": -2.61, "r²SCAN+rVV10": -2.75, "optB88-vdW": -2.64, "RPBE": -1.48, "range": "1.27 eV, 54% of their mean size (0.14 eV without RPBE)", "signs": "agree"}, "clean": {"rev-vdW-DF2": -2.7, "r²SCAN+rVV10": -2.79, "optB88-vdW": -2.69, "RPBE": -2.19}}, "rise_from_the_clean_face_eV": {"rev-vdW-DF2": 0.09, "r²SCAN+rVV10": 0.04, "optB88-vdW": 0.05, "RPBE": 0.7, "range": "0.66 eV, 300% of their mean size (0.05 eV without RPBE)", "signs": "agree"}, "in_rev-vdW-DF2": {"bonded": "I to 1 Co and 1 Si", "bonded_on_the_clean_face": "I to 1 Co and 1 Si", "bonds_to_the_slab_Å": {"I1–Co(s)": [2.64], "I1–Si(s)": [3.11]}, "bader_charge_e": -0.44, "work_function_eV": {"the_layer_alone": 2.56, "with_it": 2.91}, "wavenumbers_cm-1": "57 78 95", "to_the_nearest_spectators_Å": ["I1–H(l) 2.77", "I1–H(l) 2.88", "I1–H(l) 3.00"], "structure_Å": "I1 0.00 0.00 2.44; Si(s) 0.67 -1.51 -0.20; Co(s) -0.36 0.57 -0.12; H(l) -0.16 2.70 1.84; H(l) -2.20 -1.60 3.37; H(l) 2.05 2.09 3.07"}, "notes": ["Some of the clean face's values are from a cell of another width."], "run_times": ["a search for a fragment's layers with the learned potential PET-MAD (248 atoms): 10,028 s on 16 vCPUs (AMD EPYC).", "anneals by molecular dynamics, and relaxations with a learned potential, and not DFT (203 atoms): 44 s on one shared H100.", "relaxations with a learned potential, and not DFT, 2 runs (203 to 204 atoms): 2 s each on one shared H100.", "rev-vdW-DF2 relaxation of a slab in our DFT code, 8 runs (203 to 204 atoms): 450 to 953 s each on 16 vCPUs (AMD EPYC, Intel Xeon).", "rev-vdW-DF2 single point on a slab in our DFT code, with a search for lower electronic states, 4 runs (203 to 204 atoms): 195 to 5,196 s each on 16 vCPUs (AMD EPYC, Intel Xeon).", "a search for a fragment's poses with the learned potential PET-MAD (129 atoms): 122 s on 16 vCPUs (Intel Xeon).", "a search for a fragment's poses among spectators with the learned potential PET-MAD (204 atoms): 1,177 s on 16 vCPUs (AMD EPYC).", "r²SCAN+rVV10 single point on a slab in our DFT code, with a search for lower electronic states, 2 runs (203 to 204 atoms): 351 to 494 s each on 16 vCPUs (AMD EPYC, Intel Xeon).", "optB88-vdW single point on a slab in our DFT code, with a search for lower electronic states, 2 runs (203 to 204 atoms): 55 to 164 s each on 16 vCPUs (AMD EPYC, Intel Xeon).", "RPBE single point on a slab in our DFT code, with a search for lower electronic states, 2 runs (203 to 204 atoms): 40 to 53 s each on 16 vCPUs (AMD EPYC).", "rev-vdW-DF2 force constants of an adsorbate by finite differences in our DFT code (204 atoms): 185 s on 16 vCPUs (AMD EPYC)."]}